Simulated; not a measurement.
{"formula": "CaZrPt2As2", "space_group": "P6_3/mmc", "property": "relaxed structure and formation energy", "method": {"name": "r²SCAN", "program": "dft", "known_error": "On compounds other than oxides and halides in our tests, it missed measured formation enthalpies by 0.06 eV per atom and volumes by 1.6% on average. Its competing phases and elements may have used any of our builds. Put on one zero, their energies agreed within 0.13 meV per atom in nine of ten, but about one magnetic run in fifty ended in another state."}, "notes": ["A learned potential took the relaxation's first steps, and DFT finished it. No distortion of lower symmetry was looked for, except any that an order of spins or orbitals brings, so the crystal may be unstable against one.", "The values with spin–orbit coupling rest on a further run, with no atom moved. All the others leave it out.", "The hull is built from a list of measured and predicted phases of these elements, in the same method. Most of those were relaxed by a learned potential and then loosely by DFT, which in a few left the potential's cell as it was.", "In our tests the cohesive energies of 22 transition metals missed by 0.4 eV per atom on average, and a compound carries its elements' errors in proportion.", "The states at the Fermi level are averaged over about 0.1 eV.", "Our list of phases has no other structure of this formula, so none was compared."], "structure": {"cell": {"a": 4.208, "c": 15.458}, "sites": [["Ca", "2a", 0, 0, 0], ["Zr", "2b", 0, 0, 0.25], ["Pt", "4f", "1/3", "2/3", 0.1544], ["As", "4f", "1/3", "2/3", 0.6196]], "relaxed_in": "r²SCAN", "before_relaxation": {"source": "a calculated one, made by putting other elements into a structure from the Materials Project or the Crystallography Open Database and relaxing it with the learned potential PET-OMat", "space_group": "P6_3/mmc", "cell": {"a": 4.259, "c": 15.293}, "sites": [["Ca", "2a", 0, 0, 0], ["Zr", "2b", 0, 0, 0.25], ["Pt", "4f", "1/3", "2/3", 0.1562], ["As", "4f", "1/3", "2/3", 0.6213]]}}, "values": {"formation_energy_eV_per_atom": -1.14, "energy_above_hull_meV_per_atom": 35, "cohesive_energy_eV_per_atom": 5.29, "band_gap_eV": 0.0, "states_at_fermi_level_per_eV_per_atom": 0.38, "unenhanced_sommerfeld_coefficient_mJ_per_K2_per_mol_of_atoms": 0.9, "density_g_per_cm3": 9.4, "volume_Å3_per_atom": 19.76, "magnetic_order": "none", "formation_energy_with_spin_orbit_eV_per_atom": -1.131, "band_gap_with_spin_orbit_eV": 0.0, "states_at_fermi_level_with_spin_orbit_per_eV_per_atom": 0.4, "dimensions_of_bonding": 3, "is_polar": false, "nearest_neighbours_Å": {"Pt–As": 2.49, "Zr–Pt": 2.84, "Ca–As": 3.05}, "neighbours": {"Ca": "6 As at 3.05 Å [CaAs₆ octahedron]", "Zr": "6 Pt at 2.84 Å and 6 As at 3.16 Å", "Pt": "3 As at 2.49 Å, 3 Zr at 2.84 Å and 1 Pt at 2.96 Å", "As": "3 Pt at 2.49 Å, 3 Ca at 3.05 Å and 3 Zr at 3.16 Å"}, "shortest_distances_of_other_pairs_Å": {"Ca–Pt": 3.41, "Ca–Zr": 3.86}, "lowest_mixture_of_other_formulas": [{"formula": "CaZrAs2", "space_group": "R-3m", "share_of_atoms": 0.37, "formation_energy_eV_per_atom": -1.407, "structure_is_from": "Alexandria"}, {"formula": "ZrPt3", "space_group": "P6_3/mmc", "share_of_atoms": 0.296, "formation_energy_eV_per_atom": -1.119, "structure_is_from": "the Materials Project"}, {"formula": "CaPtAs", "space_group": "I4_1md", "share_of_atoms": 0.222, "formation_energy_eV_per_atom": -1.153, "structure_is_from": "Alexandria"}, {"formula": "PtAs2", "space_group": "Pa-3", "share_of_atoms": 0.111, "formation_energy_eV_per_atom": -0.592, "structure_is_from": "the Materials Project"}], "energy_above_that_mixture_meV_per_atom": 35}, "notes_on_the_results": {"notes": ["Through its 6 As, Ca shares faces with 2 Zr, edges with 6 Ca and 6 Pt, and corners with 12 Zr and 6 Pt. Through its 6 As, Zr shares faces with 2 Ca, edges with 6 Zr and 6 Pt, and corners with 12 Ca and 6 Pt. Through its 3 As, Pt shares edges with 3 Ca and 3 Zr, and corners with 3 Ca, 3 Zr and 6 Pt (Pt–As–Pt 115°).", "The formation energy is relative to fcc Ca, ω-Zr (lower in r²SCAN than its usual form), fcc Pt and black As (not its usual form).", "No lower state came from starting with parallel or opposed spins."]}, "run_times": {"relaxation_and_ground_state": ["The learned potential PET-MAD, first guess at the structure, which DFT may not use (12 atoms): 10 s on 4 vCPUs (AMD EPYC).", "r²SCAN single point, 12 runs: from 8 s (12 atoms, 243 k-points, light settings) to 3.3 min (24 atoms, 162 k-points, spin-polarised, light settings) on 4 vCPUs, summing to 8.2 min.", "r²SCAN relaxation, 2 runs (12 atoms): 15 s (243 k-points, 6 steps) and 26 s (576 k-points, 4 steps) on 4 vCPUs.", "r²SCAN single point with band energies (12 atoms, 300 k-points, bands at 108 k-points): 15 s on 16 vCPUs (AMD EPYC).", "r²SCAN single point with density of states (12 atoms, 98 k-points, 784-point k-mesh for the density of states): 16 s on 4 vCPUs (AMD EPYC 9R45).", "r²SCAN+SOC single point with density of states (12 atoms, 98 k-points, 784-point k-mesh for the density of states): 45 s on 4 vCPUs (AMD EPYC).", "Together these used 44 vCPU-minutes."]}}